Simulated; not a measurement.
{"formula": "YSc3O6", "space_group": "Ia-3", "property": "electric field gradients and quadrupole couplings", "method": {"name": "r²SCAN", "program": "dft", "known_error": "In our tests on 74 crystals, 83 quadrupole couplings of various elements lay typically 10% from the measured ones, and within 25% four times in five, though small ones can be far off."}, "notes": ["The gradients are for atoms at rest. Vzz is the tensor's principal value of largest size. A coupling is the size of eQVzz/h, for the isotope's tabulated quadrupole moment Q (Stone, IAEA, INDC(NDS)-0833, 2021).", "The remaining notes are on the crystal's structure and ground state.", "The gap in r²SCAN is typically 20 to 30% too narrow, by our tests."], "structure": {"cell": {"a": 10.032}, "sites": [["Y", "8a", 0, 0, 0], ["Sc", "24d", 0.2804, 0, 0.25], ["O", "48e", 0.1022, 0.1484, 0.6318]], "relaxed_in": "r²SCAN", "starting_structure": "an ordered model of a disordered alloy, made by putting other elements into a structure from the Materials Project or the Crystallography Open Database and relaxing it with the learned potential PET-OMat"}, "values": {"sites": {"Y": {"Vzz_1e21_V_per_m2": 13.1, "asymmetry": 0.0}, "Sc": {"Vzz_1e21_V_per_m2": -1.83, "asymmetry": 0.4, "Vzz_axis": "along ⟨110⟩", "isotope": "45Sc", "quadrupole_coupling_size_MHz": 9.73, "highest_NQR_line_MHz": 2.05}, "O": {"Vzz_1e21_V_per_m2": -1.97, "asymmetry": 0.61, "isotope": "17O", "quadrupole_coupling_size_MHz": 1.22, "highest_NQR_line_MHz": 0.344}}}, "ground_state": {"method": "r²SCAN", "program": "dft", "energy_above_hull_meV_per_atom": 33, "magnetic_order": "none"}, "run_times": {"this_property": ["r²SCAN single point with electric field gradients (40 atoms, 5×5×5 k-mesh): 5 s on 16 vCPUs (AMD EPYC)."]}}